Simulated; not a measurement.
{"formula": "MoRe2Te4", "space_group": "P1", "property": "relaxed structure and formation energy", "method": {"name": "r²SCAN+rVV10", "program": "our DFT code"}, "notes": ["A learned potential took the relaxation's first steps, and DFT finished it. No distortion of lower symmetry was looked for, except any that an order of spins or orbitals brings, so the crystal may be unstable against one.", "The values with spin–orbit coupling rest on a further run, with no atom moved. All the others leave it out. In our tests on six compounds, our DFT code and VASP differed by 0.01 eV per atom on average in the coupling's effect on the formation energy.", "The hull is built from a list of measured and predicted phases of these elements, in the same method. Most of those were relaxed by a learned potential and then loosely by DFT, which in a few left the potential's cell as it was.", "In our tests the cohesive energies of 22 transition metals missed by 0.4 eV per atom on average, and a compound carries its elements' errors in proportion.", "A label such as Mo1 counts that element's sites, in the structure's order.", "The formation energy is relative to bcc Mo, hcp Re and trigonal Te.", "Without spin–orbit coupling, a narrow gap in r²SCAN+rVV10 of a compound of Sb, Te, Hg or Tl can be too wide as well as too narrow.", "With spin–orbit coupling a gap in r²SCAN+rVV10 is usually too narrow, so it needn't be nearer the real one than the gap without."], "caution": "Some of these results are doubtful; see the notes after them.", "structure": {"cell": {"a": 7.081, "b": 7.077, "c": 7.091, "alpha": 94.18, "beta": 94.18, "gamma": 94.31}, "sites": [["Mo", "1a", 0, 0, 0], ["Mo", "1a", 0.1637, 0.7088, 0.134], ["Re", "1a", 0.2064, 0.0474, 0.3381], ["Re", "1a", 0.2963, 0.8711, 0.84], ["Re", "1a", 0.3374, 0.2105, 0.0429], ["Re", "1a", 0.502, 0.9168, 0.1761], ["Te", "1a", 0.0236, 0.3394, 0.2096], ["Te", "1a", 0.1298, 0.1858, 0.7036], ["Te", "1a", 0.3746, 0.7344, 0.4737], ["Te", "1a", 0.4881, 0.5779, 0.9639], ["Te", "1a", 0.5444, 0.2559, 0.3804], ["Te", "1a", 0.6302, 0.0827, 0.86], ["Te", "1a", 0.8669, 0.8361, 0.3234], ["Te", "1a", 0.9604, 0.6598, 0.7895]], "relaxed_in": "r²SCAN+rVV10", "before_relaxation": {"source": "a guess, made by putting other elements into another crystal's structure, and relaxing or resizing it with learned potentials", "space_group": "P1", "cell": {"a": 7.152, "b": 7.153, "c": 7.161, "alpha": 93.23, "beta": 93.56, "gamma": 93.62}, "sites": [["Mo", "1a", 0, 0, 0], ["Mo", "1a", 0.1647, 0.7113, 0.1285], ["Re", "1a", 0.2012, 0.0388, 0.327], ["Re", "1a", 0.2916, 0.8759, 0.8394], ["Re", "1a", 0.3274, 0.2036, 0.037], ["Re", "1a", 0.4937, 0.9139, 0.1655], ["Te", "1a", 0.0176, 0.3366, 0.2047], ["Te", "1a", 0.1253, 0.1887, 0.699], ["Te", "1a", 0.371, 0.73, 0.4673], ["Te", "1a", 0.4855, 0.5792, 0.9573], ["Te", "1a", 0.5335, 0.2478, 0.3683], ["Te", "1a", 0.6229, 0.0824, 0.85], ["Te", "1a", 0.8627, 0.8339, 0.319], ["Te", "1a", 0.9616, 0.6675, 0.7883]]}}, "values": {"formation_energy_eV_per_atom": -0.22, "energy_above_hull_meV_per_atom": 8, "cohesive_energy_eV_per_atom": 4.79, "band_gap_eV": 0.68, "gap_is_direct": false, "least_direct_gap_eV": 0.89, "density_g_per_cm3": 9.23, "volume_Å3_per_atom": 25.16, "magnetic_order": "none", "formation_energy_with_spin_orbit_eV_per_atom": -0.187, "band_gap_with_spin_orbit_eV": 0.44, "least_direct_gap_with_spin_orbit_eV": 0.76, "dimensions_of_bonding": 3, "is_polar": true, "nearest_neighbours_Å": {"Mo–Mo": 2.64, "Re–Re": 2.65, "Re–Te": 2.69}, "neighbours": {"Mo1 and Mo2": "1 Mo at 2.64 Å, 3 Re at 2.65 to 2.70 Å and 5 Te at 2.72 to 2.86 Å", "Re1 and Re2": "2 Re at 2.65 to 2.69 Å, 2 Mo at 2.65 to 2.70 Å and 5 Te at 2.69 to 2.81 Å", "Re3 and Re4": "3 Re at 2.65 to 2.69 Å, 5 Te at 2.70 to 2.85 Å and 1 Mo at 2.70 Å", "Te1": "2 Re at 2.70 and 2.77 Å and 2 Mo at 2.72 and 2.83 Å", "Te2, Te3 and Te4": "3 Re at 2.71 to 2.85 Å and 1 Mo at 2.73 to 2.86 Å", "Te5": "3 Re at 2.70 Å", "Te6": "3 Re (1 at 2.69, 1 at 2.70 and 1 at 2.78 Å) and 1 Mo at 2.85 Å", "Te7": "2 Re at 2.72 and 2.83 Å and 2 Mo at 2.75 and 2.83 Å", "Te8": "1 Re at 2.70 Å and 2 Mo at 2.72 and 2.73 Å"}, "lowest_mixture_of_other_formulas": [{"formula": "MoTe2", "space_group": "P6_3/mmc", "share_of_atoms": 0.429, "formation_energy_eV_per_atom": -0.306, "structure_is_from": "the Materials Project"}, {"formula": "Re2Te5", "space_group": "Pbca", "share_of_atoms": 0.4, "formation_energy_eV_per_atom": -0.178}, {"formula": "Re", "share_of_atoms": 0.171}], "energy_above_that_mixture_meV_per_atom": -17}, "notes_on_the_results": {"notes": ["With a gap as narrow as this crystal's, r²SCAN+rVV10 can put the wrong valley lowest, as it does in Ge.", "Through its 5 Te, each Mo shares edges with 1 Mo and 4 Re, and corners with 1 Mo (Mo–Te–Mo 132°) and 3 Re. Through their 5 Te, Re1 and Re2 each share edges with 2 Mo and 3 Re, and corners with 2 Mo and 2 Re (Re–Te–Re 128 to 132°). Through their 5 Te, Re3 and Re4 each share edges with 2 Mo and 3 Re, and corners with 1 Mo and 3 Re (Re–Te–Re 128 to 132°).", "The crystal lies 8 meV per atom above another structure of this formula, one from our own calculations in space group P-1. That structure has a formation energy of −0.228 eV per atom and 25.2 Å³ per atom, and is listed with 14 atoms in its primitive cell. On its own mesh of k-points, that structure's gap is 0.7 eV in r²SCAN+rVV10 (a full calculation, which looks between those k-points, may find it up to 1 eV narrower, or closed).", "The relaxed crystal is itself among the listed phases, one built by analogy with a form of MoRe₂Se₄.", "No moments survive from a start with parallel spins.", "The band gap is indirect, from a point near k = (0.2, 0.09, 0.05) to the zone-boundary point k = (0.5, 0, −0.5). The least direct gap lies at a point near k = (0.21, 0, 0.41). Here k is in the reciprocal axes of the conventional cell."], "on_the_method": {"known_error": "On compounds with a large volume per atom in our tests, it missed measured formation enthalpies by 0.06 eV per atom and volumes by 1.7% on average. Its competing phases and elements may have used any of our builds. Put on one zero, their energies agreed within 0.13 meV per atom in nine of ten, but about one magnetic run in fifty ended in another state."}}, "run_times": {"relaxation_and_ground_state": ["The learned potential PET-MAD, first guess at the structure, which DFT may not use (14 atoms): 10 s on 4 vCPUs (AMD EPYC).", "Our DFT code, r²SCAN+rVV10 single point, 3 runs (14 atoms): from 23 s (128 k-points) to 29 s (36 k-points, spin-polarised) on 16 vCPUs (Intel Xeon), summing to 78 s.", "Our DFT code, r²SCAN+rVV10 single point (14 atoms, 36 k-points): 28 s on 4 vCPUs (Intel Xeon).", "Our DFT code, r²SCAN+rVV10 relaxation (14 atoms, 54 k-points, 7 steps): 38 s on 16 vCPUs (Intel Xeon).", "Our DFT code, r²SCAN+rVV10 single point with band energies, 3 runs (14 atoms, 90 k-points): from 52 s (bands at 30 k-points) to 89 s (bands at 214 k-points) on 16 vCPUs (Intel Xeon), summing to 3.4 min.", "Our DFT code, r²SCAN+rVV10+SOC single point with band energies, 2 runs (14 atoms, 36 k-points): 97 s (bands at 13 k-points) and 1.8 min (with a search for the band edges over many further k-points) on 16 vCPUs (Intel Xeon).", "Together these used 2.4 vCPU-hours."]}}